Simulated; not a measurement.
{"material": "amorphous B₄₃P₂₉Si₂₈ oxide", "family": "silicate glasses and oxynitrides", "design": {"base": "B", "second": "Si", "second_percent": 28, "third": "P", "third_percent": 29, "fourth": null, "fourth_percent": 0, "nitrogen": 0}, "nominal_atomic_percent": {"B": 14.68, "O": 65.87, "P": 9.9, "Si": 9.56}, "method": "One cell of this glass, which learned potentials quenched from the melt and DFT then relaxed. One cell's values scatter about the glass's. Springs kept the hot anions from pairing. So fast a quench leaves more disorder than a real glass has, and the composition may really crystallise or unmix. VASP then calculated the cells in r²SCAN+rVV10 at one k-point, without spin. A cell counts as relaxed if no force is over 0.15 eV/Å. A learned potential proposes how the ions follow a strain or a field, and directions in which it slides are pinned. That can leave one cell's modulus a fifth too high. The moduli are Voigt's averages, an upper bound. Neighbours are counted within 1.32 times the cation's usual distance to its three nearest anions, and their means are over the cations. The mean bond length averages each kind of bond's median. The formation energy is from the elements' crystals and molecules, whose runs had their own cutoff and k-meshes, with no correction. The electrons' responses are plain r²SCAN's. The spectrum is of independent electrons on a finer mesh, with the empty bands raised by HSE06's shift. Tauc's line is fitted where α is 30,000 to 200,000 per cm, and no gap is given where it ends well below the cells' lowest transitions. The index is at 633 nm, from ε∞ in a finite field, with that spectrum's dispersion.", "check_against_measurements": {"summary": "Against measurements on dense films and bulk glasses of oxides and oxynitrides, this method's mean error, and its root-mean-square error in a change, were: density 1% low and 5% (45 cases); Young's modulus 18% low and 21% (29 cases); index 1% high and 3% (34 cases); dielectric constant κ 3% low and 37% (76 cases); Tauc gap 13% low and 23% (31 cases, and 1 with no value). Over amorphous materials of all sorts, they were 1% high and 2% for 50 bond lengths, and 1% high and 13% for 53 coordination numbers. No formation energy or thermal conductivity was compared.", "properties": {"density": {"bar": "met", "least_change_taken_as_resolved": "12%"}, "Young's modulus": {"bar": "missed, with an error in a change of 21% (23% among films), against a bar of 11% and 64% for predicting no change", "least_change_taken_as_resolved": "26%"}, "refractive index": {"bar": "missed, with an error in a change of 4.1% among films, against a bar of 3.5% and 19% for predicting no change", "least_change_taken_as_resolved": "7%"}, "dielectric constant κ": {"bar": "missed, with an error in a change of 37% (45% among films), against a bar of 15% and 90% for predicting no change", "least_change_taken_as_resolved": "57%"}, "Tauc gap": {"bar": "missed, with an error in a change of 23%, against a bar of 9% and 39% for predicting no change", "least_change_taken_as_resolved": "26%"}, "mean bond length": {"bar": "missed, with an error in a change of 2.7% among films, against a bar of 2% and 22% for predicting no change", "least_change_taken_as_resolved": "4%"}, "mean coordination number": {"bar": "missed, with an error in a change of 13% (15% among films), against a bar of 10% and 69% for predicting no change", "least_change_taken_as_resolved": "17%"}}}, "atoms_in_the_cell": {"B": 15, "O": 65, "P": 9, "Si": 10}, "density_g_per_cm3": 2.358, "youngs_modulus_gpa": 55.227, "mean_coordination": 3.647, "mean_bond_length_angstrom": 1.506, "formation_energy_ev_per_atom": -2.578, "bulk_modulus_gpa": 35.577, "shear_modulus_gpa": 22.246, "failures": [], "structure_from_the_learned_potential": {"cubic_cell_side_angstrom": 10.714, "positions_angstrom": {"B": [[8.435, 5.749, 6.851], [2.778, 4.774, 3.266], [3.479, 5.533, 0.931], [5.689, 1.485, 3.423], [2.176, 2.433, 3.082], [2.279, 7.224, 8.714], [1.822, 0.502, 6.899], [5.213, 8.313, 3.25], [9.836, 10.462, 4.596], [1.61, 8.889, 2.032], [0.414, 0.645, 10.233], [9.11, 5.809, 1.69], [6.446, 7.098, 7.51], [6.693, 3.353, 4.7], [2.099, 0.598, 1.517]], "O": [[10.43, 8.094, 6.843], [7.469, 0.888, 0.482], [4.934, 8.137, 1.899], [0.278, 9.742, 4.801], [6.646, 3.908, 10.429], [4.489, 2.123, 6.601], [8.435, 3.299, 1.565], [0.717, 8.629, 1.007], [6.872, 0.706, 3.667], [3.492, 6.715, 8.527], [5.258, 1.696, 10.254], [9.042, 4.014, 9.907], [5.638, 8.158, 7.104], [6.989, 9.965, 5.948], [7.784, 4.539, 7.247], [4.696, 3.605, 8.588], [6.415, 8.784, 3.637], [10.366, 1.731, 9.995], [1.58, 1.516, 7.772], [7.554, 6.847, 6.799], [2.851, 3.436, 3.69], [8.791, 9.746, 4.148], [7.267, 4.617, 4.343], [9.546, 3.614, 4.119], [5.054, 4.573, 6.245], [4.26, 7.991, 4.153], [4.467, 5.716, 0.022], [0.667, 3.146, 5.867], [7.235, 2.641, 5.774], [1.408, 9.953, 7.178], [9.539, 5.962, 7.837], [7.19, 8.455, 0.669], [4.581, 10.247, 6.455], [1.237, 6.559, 8.047], [2.764, 3.87, 7.129], [5.846, 2.857, 3.849], [3.672, 5.073, 2.148], [2.034, 7.93, 5.509], [6.08, 6.382, 8.633], [2.798, 5.768, 4.259], [5.423, 1.574, 1.973], [8.043, 5.625, 0.848], [1.918, 7.854, 2.857], [0.637, 3.828, 0.444], [2.461, 0.755, 5.709], [5.275, 10.235, 0.68], [6.291, 10.264, 8.371], [1.549, 0.664, 0.271], [6.983, 2.425, 8.243], [10.222, 7.742, 9.389], [9.782, 1.085, 4.881], [9.188, 5.67, 5.525], [0.884, 2.098, 3.442], [10.357, 6.005, 1.086], [1.241, 4.872, 2.648], [2.112, 5.818, 0.476], [4.545, 0.872, 4.127], [0.007, 10.188, 9.68], [2.667, 1.718, 2.033], [4.916, 8.203, 10.182], [2.011, 8.312, 9.483], [2.152, 10.128, 2.224], [9.278, 2.447, 7.266], [0.624, 3.788, 8.559], [9.044, 5.842, 3.065]], "P": [[0.928, 5.128, 1.216], [10.493, 7.093, 8.013], [8.76, 4.915, 4.282], [5.932, 9.71, 7.075], [8.021, 4.082, 0.401], [4.297, 3.616, 7.043], [7.93, 3.002, 7.137], [6.036, 0.939, 0.727], [5.765, 8.74, 0.67]], "Si": [[7.204, 10.019, 4.312], [0.587, 8.773, 10.135], [10.604, 2.452, 4.645], [2.77, 7.359, 4.166], [10.503, 3.295, 9.834], [5.917, 2.867, 9.372], [4.776, 6.732, 9.515], [1.351, 3.068, 7.311], [0.909, 8.934, 6.019], [4.082, 0.858, 5.629]]}}, "structure_relaxed_by_dft": {"cubic_cell_side_angstrom": 10.745, "positions_angstrom": {"B": [[8.463, 5.76, 6.864], [2.832, 4.773, 3.279], [3.492, 5.541, 0.924], [5.718, 1.496, 3.434], [2.208, 2.434, 3.106], [2.272, 7.24, 8.748], [1.838, 0.484, 6.92], [5.188, 8.383, 3.244], [9.856, 10.491, 4.607], [1.586, 8.887, 2.037], [0.407, 0.662, 10.283], [9.154, 5.827, 1.702], [6.469, 7.12, 7.523], [6.719, 3.362, 4.707], [2.1, 0.582, 1.549]], "O": [[10.461, 8.112, 6.87], [7.499, 0.877, 0.529], [4.908, 8.213, 1.887], [0.262, 9.769, 4.835], [6.687, 3.942, 10.442], [4.505, 2.135, 6.63], [8.464, 3.318, 1.544], [0.688, 8.636, 1.008], [6.914, 0.729, 3.675], [3.493, 6.744, 8.548], [5.316, 1.717, 10.298], [9.078, 4.05, 9.933], [5.684, 8.215, 7.15], [6.992, 10.007, 5.945], [7.823, 4.542, 7.256], [4.705, 3.604, 8.618], [6.393, 8.858, 3.63], [10.385, 1.746, 10.031], [1.569, 1.501, 7.787], [7.569, 6.851, 6.804], [2.894, 3.438, 3.71], [8.805, 9.769, 4.162], [7.313, 4.621, 4.368], [9.58, 3.628, 4.132], [5.044, 4.588, 6.287], [4.232, 8.049, 4.142], [4.477, 5.739, 0.009], [0.659, 3.132, 5.884], [7.225, 2.654, 5.8], [1.437, 9.956, 7.186], [9.553, 5.997, 7.863], [7.177, 8.463, 0.686], [4.608, 10.294, 6.512], [1.221, 6.57, 8.092], [2.768, 3.843, 7.168], [5.874, 2.873, 3.845], [3.694, 5.07, 2.139], [2.012, 7.929, 5.511], [6.078, 6.399, 8.637], [2.827, 5.784, 4.254], [5.434, 1.545, 1.981], [8.077, 5.644, 0.859], [1.883, 7.849, 2.864], [0.649, 3.853, 0.423], [2.489, 0.749, 5.735], [5.302, 10.274, 0.631], [6.367, 10.329, 8.372], [1.522, 0.71, 0.321], [7.003, 2.458, 8.264], [10.239, 7.778, 9.409], [9.816, 1.088, 4.863], [9.226, 5.676, 5.543], [0.9, 2.132, 3.445], [10.403, 6.005, 1.097], [1.255, 4.852, 2.643], [2.12, 5.835, 0.486], [4.593, 0.874, 4.168], [0.036, 10.23, 9.712], [2.702, 1.676, 2.09], [4.933, 8.227, 10.199], [2.001, 8.323, 9.525], [2.14, 10.124, 2.228], [9.28, 2.431, 7.264], [0.602, 3.783, 8.564], [9.089, 5.841, 3.079]], "P": [[0.942, 5.133, 1.222], [10.515, 7.117, 8.042], [8.802, 4.927, 4.299], [5.969, 9.759, 7.096], [8.058, 4.119, 0.392], [4.299, 3.619, 7.077], [7.946, 3.01, 7.148], [6.062, 0.937, 0.736], [5.76, 8.773, 0.662]], "Si": [[7.221, 10.062, 4.312], [0.577, 8.799, 10.168], [10.636, 2.458, 4.642], [2.758, 7.376, 4.168], [10.53, 3.309, 9.861], [5.948, 2.895, 9.402], [4.782, 6.753, 9.531], [1.342, 3.056, 7.328], [0.904, 8.946, 6.034], [4.106, 0.862, 5.664]]}}, "run_times": ["melt and quench on the learned potential PET-MAD-S 1.6 (with VASP's single points, to correct its pressure), 6 runs (97 to 99 atoms): 4,687 to 9,972 s each on 4 vCPUs (AMD EPYC).", "r²SCAN+rVV10 relaxation in VASP, 6 runs (97 to 99 atoms): 243 to 1,119 s each on 16 vCPUs (AMD EPYC, Intel Xeon).", "r²SCAN response to a field in VASP, 4 runs (97 to 99 atoms): 962 to 1,673 s each on 16 vCPUs (AMD EPYC).", "r²SCAN response to a field in VASP (again, by damped steps, as the Born charges had missed their sum rule), 2 runs (97 atoms): 2,009 to 2,806 s each on 16 vCPUs (AMD EPYC).", "r²SCAN+rVV10 force constants in VASP, 4 runs (97 to 99 atoms): 542 to 876 s each on 16 vCPUs (AMD EPYC, Intel Xeon).", "r²SCAN+rVV10 elastic constants in VASP, 6 runs (97 to 99 atoms): 725 to 1,118 s each on 16 vCPUs (AMD EPYC).", "HSE06 levels in VASP, 4 runs (97 to 99 atoms): 108 to 166 s each on 16 vCPUs (AMD EPYC, Intel Xeon).", "r²SCAN optical spectrum in VASP, 4 runs (97 to 99 atoms): 370 to 630 s each on 16 vCPUs (AMD EPYC, Intel Xeon)."]}